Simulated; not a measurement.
{"formula": "Li4RuH6", "space_group": "R-3c", "property": "Mössbauer parameters", "of": {"nucleus": "99Ru"}, "method": {"name": "r²SCAN", "program": "dft", "known_error": "In our tests its isomer shifts missed 11 measured ones by 0.06 mm/s on average, of a range of 1.9."}, "notes": ["The parameters are for atoms at rest. Velocities are for the γ ray of 89.4 keV. The coupling is eQVzz, for the excited level's tabulated quadrupole moment Q of +231 mb (Stone, IAEA, INDC(NDS)-0833, 2021).", "The isomer shift is against Ru metal, from the density at the nucleus by a straight line that is fitted to the measured shifts of 11 sites. Four of those are complex ions, which we calculated in salts of our own choice. We haven't compared this nucleus's calculated couplings with measured ones.", "The remaining notes are on the crystal's structure and ground state.", "The gap in r²SCAN is typically 20 to 30% too narrow, by our tests."], "structure": {"cell": {"a": 8.108, "c": 9.894}, "sites": [["Li", "6a", 0, 0, 0.25], ["Li", "18e", 0.3851, 0, 0.25], ["Ru", "6b", 0, 0, 0], ["H", "36f", 0.0414, 0.1886, 0.3999]], "relaxed_in": "r²SCAN", "starting_structure": "a calculated one from the Materials Project"}, "values": {"sites": {"Ru": {"isomer_shift_mm_per_s": -0.22, "quadrupole_coupling_mm_per_s": 0.14, "Vzz_1e21_V_per_m2": 1.76, "asymmetry": 0, "Vzz_axis": "along c"}}}, "ground_state": {"method": "r²SCAN", "program": "dft", "energy_above_hull_meV_per_atom": 0, "magnetic_order": "none"}, "notes_on_the_results": {"notes": ["By Löwdin's projections, Ru's d orbitals hold 7.83 electrons, and dxy + dx²−y² − (dxz + dyz)/2 − dz² is +0.03, with z along the axis of Vzz. These counts move charge from anions to cations, so they compare only between sites with like neighbours, and to about 0.03 electron. A positive imbalance makes Vzz more positive, but uneven p orbitals, which aren't counted, often outweigh it."]}, "run_times": {"this_property": ["r²SCAN single point with electric field gradients (22 atoms, 256 k-points): 9 s on 4 vCPUs (AMD EPYC).", "r²SCAN single point (22 atoms, 256 k-points): 12 s on 4 vCPUs (AMD EPYC).", "Together these used 84 vCPU-seconds."]}}